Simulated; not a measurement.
{"formula": "TaNb2Ga2", "space_group": "P4/mbm", "property": "optical response and colour of a metal", "method": {"name": "r²SCAN", "program": "dft", "known_error": "In our tests on 21 metals, its reflectance near 633 nm missed the measured one by 4 percentage points in the median, but by 19 to 28 in copper, TiN and AuAl₂, and in an earlier test by 38 in VN."}, "notes": ["The spectrum is that of independent particles, without local fields or spin–orbit coupling. The free electrons' damping isn't calculated, but taken as 0.1 eV. The transitions between bands are smeared by 0.1 eV, and their lifetimes, which would smooth peaks and dips, are left out.", "A reflectance is a flat surface's at normal incidence, and the colour is that of its mirror reflection in daylight. They and ε are means over polarisations. The film is free-standing and has that mean ε, and the sunlight is AM1.5G. The sphere is far smaller than the wavelength, and a value for a range is a mean over photon energy.", "The lowest plasmon is taken as the first energy at which ε₁ rises through zero with an ε₂ under 2, or under 5 if that zero is sharp. The strongest peak of energy loss can lie far higher. Over 8 eV ε₁ often grazes zero, so the plasmon can be many eV wide, and another zero could have counted. Its energy hasn't been tested against measurement."], "structure": {"cell": {"a": 6.884, "c": 3.506}, "sites": [["Ta", "2a", 0, 0, 0], ["Nb", "4h", 0.1756, 0.6756, 0.5], ["Ga", "4g", 0.3744, 0.8744, 0]], "relaxed_in": "r²SCAN", "starting_structure": "a calculated one from the Open Quantum Materials Database"}, "values": {"unscreened_plasma_energy_of_free_electrons_eV": 3.73, "least_unscreened_plasma_energy_over_polarisations_eV": 3.05, "polarisation_of_plasmon_and_onset": "along c", "lowest_plasmon_eV": 19.29, "interband_onset_eV": null, "reflectance_percent": {"450 nm": 46, "550 nm": 48, "633 nm": 50, "650 nm": 51}, "permittivity_at_633_nm": {"ε1": 3.9, "ε2": 19}, "interband_ε2": {"0.5 eV": 43, "0.75 eV": 38, "1 eV": 28, "1.25 eV": 27, "1.5 eV": 25, "2 eV": 19, "3 eV": 16, "5 eV": 11}, "colour_CIELAB": {"L*": 75, "a*": 1, "b*": 2, "C*": 2}, "sunlight_absorbed_by_an_opaque_piece_percent": 46, "daylight_through_a_10_nm_film_percent": 25, "width_of_hyperbolic_range_eV": 0.0, "absorption_of_a_small_sphere_in_water_um2_per_um3": {"400 to 700 nm": 12, "700 to 1350 nm": 5.3}, "mean_interband_ε2_from_800_to_2500_nm": 31}, "ground_state": {"method": "r²SCAN", "program": "dft", "energy_above_hull_meV_per_atom": 0, "magnetic_order": "none"}, "notes_on_the_results": {"notes": ["The free electrons' plasma energy is 3.73 eV (3.0 across c and 4.8 along c). The plasmon is given for light polarised along c, where the crystal conducts best. That polarisation's ε₁ first rises through zero at 1.04 eV, but with an ε₂ of 18 that is too damped to count as a plasmon. The lowest zero that is sharp, or has little loss, is the plasmon at 19.29 eV.", "For light polarised along c, the ε₂ of the transitions between bands is already over 1 at 0.3 eV, the lowest energy that is looked at, so no onset is given. A clear window, in which it stays under 1 just above the plasmon, is looked for only where the plasmon lies under 5 eV.", "The absorption of a small sphere of it in water has no strong, clear peak between 0.5 and 5 eV, but rises to 48 μm² per μm³ by 5 eV. The sphere's plasmon needs ε₁ near −3.5 and a small ε₂.", "From 6.68 eV to 7.87 eV, ε₁ is negative for one polarisation and positive for another, and that is the widest of several such stretches. But to count as hyperbolic it has to be larger in size than ε₂ in both, and no such range is 0.05 eV wide. Within that stretch it comes nearest at 7.48 eV, where ε is 1.2 + 8.4i across c and −2.3 + 8.4i along c."]}, "run_times": {"this_property": ["r²SCAN single point with independent-particle optics (10 atoms, 350 k-points, 175-point k-mesh for the optics, 146 bands, k·p interpolation between the k-points): 61 s on 4 vCPUs (AMD EPYC)."]}}